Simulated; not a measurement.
{"formula": "Y3Al5O12", "space_group": "Ia-3d", "property": "relaxed structure and ground state", "method": {"name": "RPBE", "program": "dft", "in_general": "The crystal is relaxed with density functional theory in a plane-wave PAW code, using RPBE, a GGA functional, with spin. DFT starts from a learned potential's guess (PET-MAD or PET-OMat) where that lies near the starting structure, and from the starting structure too where the guess goes far. A few collinear magnetic orders are tried wherever a moment survives, and the relaxation keeps the starting symmetry unless such an order lowers it. All this is at 0 K, for perfectly ordered crystals, without zero-point energy, spin–orbit coupling, a Hubbard U or long-range dispersion forces."}, "values": {"volume_Å3_per_atom": 11.38, "density_g_per_cm3": 4.33, "formation_energy_eV_per_atom": -3.066, "band_gap_eV": 4.67, "least_direct_gap_eV": 4.67, "magnetic_order": "none"}, "structure": {"cell": {"a": 12.21}, "sites": [["Y", "24c", 0.125, 0, 0.25], ["Al", "16a", 0, 0, 0], ["Al", "24d", 0.375, 0, 0.25], ["O", "96h", 0.03, 0.0498, 0.6494]], "relaxed_in": "RPBE", "starting_structure": "a measured one from the Crystallography Open Database", "before_relaxation": {"space_group": "Ia-3d", "cell": {"a": 12}, "sites": [["Y", "24c", 0.125, 0, 0.25], ["Al", "16a", 0, 0, 0], ["Al", "24d", 0.375, 0, 0.25], ["O", "96h", 0.0303, 0.0506, 0.6488]]}}, "measured": ["Measured at an unlisted temperature: a = 12.000 Å (Dobrzycki et al., Inorganic Chemistry, 2004; COD 4312143). The relaxed volume is 5.3% larger. In the measured cell, the relaxed fractional coordinates put every atom within 0.02 Å of its measured place."], "notes_on_the_results": {"notes": ["Relaxed Y₃Al₅O₁₂: space group Ia-3d, 80 atoms in the primitive cell, 11.38 Å³ per atom, 4.33 g/cm³", "Neighbours: Y has 8 O (4 at 2.34 and 4 at 2.49 Å). Al1 has 6 O at 1.96 Å [AlO₆ octahedron, angles 87 to 93°]. Al2 has 4 O at 1.80 Å [AlO₄ tetrahedron, angles 100 to 115°]. O has 2 Al at 1.80 and 1.96 Å (131° apart) and 2 Y at 2.34 and 2.49 Å. The shortest Y–Al distance is 3.05 Å, Al–Al 3.41 Å and Y–Y 3.74 Å.", "Formation energy: −3.066 eV per atom, from hcp Y (space group P6_3/mmc), fcc Al (space group Fm-3m) and O₂ molecules.", "Magnetism: no moments survive from a start with parallel spins.", "Band gap (RPBE): 4.67 eV, direct, at Γ."]}, "run_times": {"this_calculation": ["The learned potential PET-MAD, first guess at the structure, which DFT may not use (80 atoms): 15 s on 4 vCPUs (AMD EPYC).", "RPBE single point, 2 runs (80 atoms): 11 s (4×4×4 k-mesh) and 18 s (3×3×3 k-mesh, spin-polarised) on 16 vCPUs.", "RPBE relaxation (80 atoms, 3×3×3 k-mesh, 6 steps): 27 s on 16 vCPUs (Intel Xeon).", "RPBE single point with band energies, 3 runs (80 atoms, 3×3×3 k-mesh): from 9 s (bands at 2 k-points) to 15 s (bands at 8 k-points) on 16 vCPUs (Intel Xeon), summing to 36 s.", "Together these used 26 vCPU-minutes."]}}